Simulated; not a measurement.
{"formula": "AcCrO4", "space_group": "I4_1/amd", "property": "electric field gradients and quadrupole couplings", "method": {"name": "r²SCAN+U (U = 1 eV on Cr)", "program": "dft", "known_error": "In our tests on 74 crystals, none a known magnet or with a U, 83 quadrupole couplings lay typically 10% from the measured ones, but small ones can be far off, and in four salts with nearly degenerate d orbitals Fe's Mössbauer splittings were mostly 1.6 to 3 times too large."}, "notes": ["The gradients are for atoms at rest. Vzz is the tensor's principal value of largest size. A coupling is the size of eQVzz/h, for the isotope's tabulated quadrupole moment Q (Stone, IAEA, INDC(NDS)-0833, 2021).", "We haven't compared a gradient at Ac with measurement, so the known error doesn't cover it.", "The gradients are those of the magnetic state, whose order, uneven filling of the orbitals or slight distortion can give a site a gradient or an asymmetry that the structure's symmetry forbids. Where it makes a site's atoms differ, the largest is given. An NQR line leaves out the hyperfine field of that order, which would split it.", "The values leave out spin–orbit coupling.", "The remaining notes are on the crystal's structure and ground state.", "r²SCAN+U can choose the wrong magnetic order, or give one to a crystal that really has none."], "caution": "The crystal's structure or ground state is in some doubt; see the notes after the results.", "values": {"sites": {"Cr": {"Vzz_1e21_V_per_m2": 5.66, "asymmetry": 0.0, "isotope": "53Cr", "quadrupole_coupling_size_MHz": 20.5, "highest_NQR_line_MHz": 10.3}, "Ac": {"Vzz_1e21_V_per_m2": -4.45, "asymmetry": 0.0}, "O": {"Vzz_1e21_V_per_m2": -4.88, "asymmetry": 0.79, "Vzz_axis": "at right angles to c", "isotope": "17O", "quadrupole_coupling_size_MHz": 3.02, "highest_NQR_line_MHz": 0.827}}}, "structure": {"origin_choice": 2, "cell": {"a": 7.609, "c": 6.675}, "sites": [["Cr", "4a", 0, 0.75, 0.125], ["Ac", "4b", 0, 0.25, 0.375], ["O", "16h", 0, 0.0786, 0.7112]], "relaxed_in": "r²SCAN+U (U = 1 eV on Cr)", "starting_structure": "a calculated one from the Open Quantum Materials Database"}, "ground_state": {"method": "r²SCAN+U", "program": "dft", "energy_above_hull_meV_per_atom": 34, "magnetic_order": "antiferromagnetic"}, "notes_on_the_results": {"notes": ["By Löwdin's projections, O's p orbital along the axis of Vzz holds 1.71 electrons, and the two across it 1.55 each on average. These counts move charge from anions to cations, so they compare only between sites with like neighbours, and to about 0.03 electron. In our tests an imbalance of under 0.2 electron followed the gradient poorly.", "The remaining notes are on the crystal's structure and ground state.", "The crystal lies 34 meV per atom above another structure of this formula, one built by analogy with a form of LaCrO₄, in space group P2_1/c.", "The electrons with a U may settle in several states, and this is the lowest that a search found in this cell.", "In our tests on oxides of tetravalent or pentavalent Cr, so narrow a gap in r²SCAN with a U was typically a quarter of HSE06's. So it may be several times too narrow, though the only one that we could set against measurement was too wide."]}, "run_times": {"this_property": ["r²SCAN+U single point with electric field gradients (12 atoms, 192 k-points, spin-polarised): 2.3 min on 4 vCPUs (Intel Xeon).", "r²SCAN+U single point (12 atoms, 192 k-points, spin-polarised): 2.5 min on 4 vCPUs (Intel Xeon).", "Together these used 19 vCPU-minutes."]}}